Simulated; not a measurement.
{"formula": "Ag3As", "space_group": "Pm-3m", "property": "orbital make-up of the electronic states", "method": {"name": "r²SCAN, with Löwdin's projections of the states", "program": "our DFT code", "known_error": "In our tests on 61 crystals, our DFT code and VASP agreed within 0.05 eV on a centre and 1 point on a share nine times in ten, but another choice of orbitals often changes a share by 10 to 60% of itself, and typically moves a centre by 0.1 eV, or by 0.3 for an early metal's d and 0.7 for a metal's p."}, "notes": ["Our DFT code projects the states on free atoms' orbitals, made orthogonal by Löwdin's method, and our own script averages over energy, so counts and shares are approximate.", "A shell's centre is the mean energy of the middle 80% of its filled states, over all its element's atoms, and its marks are the means around their 10% and 90% points. Its count includes its share of the bonds, so a formally empty shell has one too.", "Energies are from the Fermi level, and states are counted down to −12 eV, or −17 for As 4s and As 4p. A shell may have gaps between its marks, so its centre is a mean and needn't be a level. Weight in a distant band can pull a mark far out, and the centre too.", "Densities of states are of both spins, and are converged to about 5%, except beside narrow peaks and in dips. Those at the Fermi level are averaged over about 0.1 eV, so beside a steep edge they take in its tail.", "The rest of the states lies in shells that aren't named, such as most elements' outer s, or in no orbital, as between the atoms. Most metals' empty p shells aren't projected on, so their neighbours' counts and shares take in part of that weight."], "structure": {"cell": {"a": 4.132}, "sites": [["Ag", "3c", 0, 0.5, 0.5], ["As", "1a", 0, 0, 0]], "relaxed_in": "r²SCAN", "starting_structure": "a calculated one from the Alexandria database"}, "values": {"filled_shells": {"Ag 4d": {"electrons_per_atom": 9.8, "centre_eV": -4.7, "lower_mark_eV": -6.0, "upper_mark_eV": -3.4}, "As 4s": {"electrons_per_atom": 1.9, "centre_eV": -10.83, "lower_mark_eV": -11.9, "upper_mark_eV": -3.4}, "As 4p": {"electrons_per_atom": 3.9, "centre_eV": -3.34, "lower_mark_eV": -6.3, "upper_mark_eV": -0.6}}, "states_at_the_fermi_level_per_eV_per_atom": 0.3, "mean_states_per_eV_per_atom_in_ranges_from_the_fermi_level": {"−1.5 to 0 eV": 0.36, "−0.3 to 0 eV": 0.32, "0 to 0.3 eV": 0.31, "0 to 1.5 eV": 0.24}, "shares_at_the_fermi_level_percent": {"As 4p": 56, "Ag 4d": 15, "As 4s": 2, "the rest": 27}, "states_at_the_fermi_level_per_eV_per_atom_of_its_element": {"Ag 4d": 0.062, "As 4s": 0.025, "As 4p": 0.67}}, "ground_state": {"method": "r²SCAN", "program": "our DFT code", "energy_above_hull_meV_per_atom": 97, "magnetic_order": "none"}, "notes_on_the_results": {"notes": ["Within 1.5 eV of the Fermi level the density of states, per eV and atom and averaged over about 0.1 eV, is highest (0.42) at the lower end of that range. Within 1.5 eV of the Fermi level it is lowest (0.19) at +1.40 eV.", "The remaining notes are on the crystal's structure and ground state.", "Another structure of this formula, one built by analogy with a form of Ag₃Sb, in space group Pmmn, lies 11 meV per atom below the crystal."]}, "run_times": {"this_property": ["Our DFT code, r²SCAN single point with density of states (4 atoms, 9×9×9 k-mesh, 16×16×16 k-mesh for the density of states): 16 s on 4 vCPUs (Intel Xeon)."]}}